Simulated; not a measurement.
{"formula": "TiVInC", "space_group": "P-3m1", "property": "orbital make-up of the electronic states", "method": {"name": "r²SCAN, with Löwdin's projections of the states", "program": "our DFT code", "known_error": "In our tests on 61 crystals, our DFT code and VASP agreed within 0.05 eV on a centre and 1 point on a share nine times in ten, but another choice of orbitals often changes a share by 10 to 60% of itself, and typically moves a centre by 0.1 eV, or by 0.3 for an early metal's d and 0.7 for a metal's p."}, "notes": ["Our DFT code projects the states on free atoms' orbitals, made orthogonal by Löwdin's method, and our own script averages over energy, so counts and shares are approximate.", "A shell's centre is the mean energy of the middle 80% of its filled states, over all its element's atoms, and its marks are the means around their 10% and 90% points. Its count includes its share of the bonds, so a formally empty shell has one too.", "Energies are from the Fermi level, and states are counted down to −17 eV. A shell may have gaps between its marks, so its centre is a mean and needn't be a level. Weight in a distant band can pull a mark far out, and the centre too.", "Densities of states are of both spins, and are converged to about 5%, except beside narrow peaks and in dips. Those at the Fermi level are averaged over about 0.1 eV, so beside a steep edge they take in its tail.", "The rest of the states lies in shells that aren't named, such as most elements' outer s, or in no orbital, as between the atoms. Most metals' empty p shells aren't projected on, so their neighbours' counts and shares take in part of that weight.", "These states are calculated without spin–orbit coupling, which would split In 5p."], "caution": "The crystal's structure or ground state is in some doubt; see the notes after the results.", "structure": {"cell": {"a": 3.08, "c": 13.773}, "sites": [["Ti", "2d", "1/3", "2/3", 0.0818], ["V", "2d", "1/3", "2/3", 0.4268], ["In", "2d", "1/3", "2/3", 0.742], ["C", "1a", 0, 0, 0], ["C", "1b", 0, 0, 0.5]], "relaxed_in": "r²SCAN", "starting_structure": "a calculated one, made by putting other elements into a structure from the Materials Project or the Crystallography Open Database and relaxing it with the learned potential PET-OMat"}, "values": {"filled_shells": {"Ti 3d": {"electrons_per_atom": 2.8, "centre_eV": -2.39, "lower_mark_eV": -6.5, "upper_mark_eV": -0.5}, "V 3d": {"electrons_per_atom": 3.9, "centre_eV": -2.44, "lower_mark_eV": -6.1, "upper_mark_eV": -0.4}, "In 5s": {"electrons_per_atom": 1.1, "centre_eV": -5.82, "lower_mark_eV": -9.0, "upper_mark_eV": -2.2}, "In 5p": {"electrons_per_atom": 2.3, "centre_eV": -3.29, "lower_mark_eV": null, "upper_mark_eV": -1.2}, "C 2p": {"electrons_per_atom": 3.3, "centre_eV": -4.09, "lower_mark_eV": -5.6, "upper_mark_eV": -2.8}}, "states_at_the_fermi_level_per_eV_per_atom": 0.5, "mean_states_per_eV_per_atom_in_ranges_from_the_fermi_level": {"−1.5 to 0 eV": 0.52, "−0.3 to 0 eV": 0.41, "0 to 0.3 eV": 0.54, "0 to 1.5 eV": 0.8}, "shares_at_the_fermi_level_percent": {"V 3d": 61, "Ti 3d": 26, "In 5p": 8, "C 2p": 2, "In 5s": 1, "the rest": 3}, "states_at_the_fermi_level_per_eV_per_atom_of_its_element": {"Ti 3d": 0.52, "V 3d": 1.23, "In 5s": 0.018, "In 5p": 0.16, "C 2p": 0.039}}, "ground_state": {"method": "r²SCAN", "program": "our DFT code", "energy_above_hull_meV_per_atom": 5, "magnetic_order": "antiferromagnetic", "kind_of_order_is_decided_in_this_method": false}, "notes_on_the_results": {"notes": ["Part of In 5p lies far down, among the s bands, which pull its lower mark down to −7.7 eV, so that isn't given as a value.", "Within 1.5 eV of the Fermi level the density of states, per eV and atom and averaged over about 0.1 eV, is highest (1.15) at +1.40 eV. Within 1.5 eV of the Fermi level it is lowest (0.36) at −0.40 eV.", "The remaining notes are on the crystal's structure and ground state.", "The magnetic order is undecided, since the lowest states are too close to rank with confidence. DFT often gives a metal weak moments that the real one lacks, so this one's may not be real."]}, "run_times": {"this_property": ["Our DFT code, r²SCAN single point with density of states (16 atoms, 507 k-points, 1,728-point k-mesh for the density of states, spin-polarised): 41 s on 16 vCPUs (AMD EPYC)."]}}